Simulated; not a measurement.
{"formula": "MnCoSb2", "space_group": "Pmma", "property": "magnetic ground state among collinear orders", "method": {"name": "r²SCAN", "program": "dft", "known_error": "On metals of V to Ni other than oxides and halides in our tests, it told rightly whether a magnet has a net moment or is an antiferromagnet in 82 of 96, made strong magnets' net moments 14% too large on average, and gave moments to 13 of 22 that have no magnetic order. Its competing phases and elements may have used any of our builds. Put on one zero, their energies agreed within 0.13 meV per atom in nine of ten, but about one magnetic run in fifty ended in another state."}, "notes": ["The moments are spins alone, and a site's is that within a sphere whose radius is about 0.4 of its atom's shortest bond.", "The values with spin–orbit coupling rest on a further run, with no atom moved and the spins started along c. All the others leave it out.", "r²SCAN puts the magnetic metals Cr, Fe and Co too low in energy beside many of their compounds, so one that has been made can seem unstable, most of all where that element is among its competing phases.", "Plain r²SCAN's moments in the antiferromagnetic metals that we tested were about right where the measured ones are large, but 1 to 2 μB too high where those are about 2 μB or less. Plain r²SCAN also gives moments, small or large, to many metals that have no magnetic order."], "caution": "Some of these results are doubtful; see the notes after them.", "structure": {"cell": {"a": 5.386, "b": 3.936, "c": 7.163}, "sites": [["Mn", "2a", 0, 0, 0], ["Co", "2d", 0, 0.5, 0.5], ["Sb", "2e", 0.25, 0, 0.3457], ["Sb", "2f", 0.25, 0.5, 0.8076]], "relaxed_in": "r²SCAN", "starting_structure": "a guess, made by putting other elements into another crystal's structure, and relaxing or resizing it with learned potentials"}, "values": {"magnetic_order": "antiferromagnetic", "kind_of_order_is_decided_in_this_method": true, "net_moment_μB_per_formula_unit": 0.0, "site_moments_μB": {"Mn": [3.65, -3.65], "Co": [1.03, -1.03]}, "with_spin_orbit": {"sizes_of_spin_moments_μB": {"Mn": 3.65, "Co": 1.03}}, "without_it_on_the_same_k_points": {"sizes_of_spin_moments_μB": {"Mn": 3.65, "Co": 1.03}}, "list_of_orders": [{"order": "the ground state's order (spins opposed in all of the Mn–Mn pairs at 2.74 Å, none at 4.02 Å and none at 7.01 Å)", "energy_meV_per_magnetic_atom": -1.5}, {"order": "parallel spins", "energy_meV_per_magnetic_atom": 0}, {"order": "spins opposed in half of the Mn–Mn pairs at 2.74 Å, none at 4.02 Å and all at 7.01 Å", "energy_meV_per_magnetic_atom": 18.3}, {"order": "spins opposed in all of the Mn–Mn pairs at 2.74 Å, all at 4.02 Å and all at 7.01 Å", "energy_meV_per_magnetic_atom": 24}]}, "ground_state": {"method": "r²SCAN", "program": "dft", "energy_above_hull_meV_per_atom": 106}, "notes_on_the_results": {"notes": ["By their coarse meshes of k-points, the list's energies can be several meV off.", "Spins are opposed in all of the Co–Co pairs at 2.69 Å and in all of the Mn–Mn pairs at 2.69 Å. The spins form alternating (101) layers, 2.2 Å apart.", "This is the lowest state found from 24 collinear starts. The list's distances and energies, per Mn or Co atom, are from rougher runs with fewer k-points, on the structure relaxed from parallel spins. With the two compared states relaxed and with the full k-points, this state lies 16.2 meV per Mn or Co atom below parallel spins. The list leaves out further states, from +29 up.", "This order ends lower than in the list, after a relaxation that strains the crystal by up to 2.2% and shifts atoms by up to 0.06 Å."]}}